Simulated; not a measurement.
{"formula": "Na2BeO2", "space_group": "P2_1/c", "property": "second-order optical susceptibility", "method": {"name": "the symmetry of the structure as r²SCAN relaxed it, within 0.03 Å", "program": "dft", "known_error": "It is exact for that structure, but the relaxation can lose a weak distortion, and can't find one that the starting structure's symmetry forbids."}, "notes": ["The remaining notes are on the crystal's structure and ground state.", "A measured crystal that otherwise matches it is reported with a distortion to a lower symmetry, which the calculated one lacks.", "The gap in r²SCAN is typically 20 to 30% too narrow, by our tests."], "structure": {"cell": {"a": 7.84, "b": 5.279, "c": 12.785, "beta": 118.4}, "sites": [["Na", "4e", 0.0729, 0.0516, 0.1257], ["Na", "4e", 0.1757, 0.5564, 0.2652], ["Na", "4e", 0.3539, 0.6689, 0.5343], ["Na", "4e", 0.4193, 0.1187, 0.6674], ["Be", "4e", 0.0896, 0.0428, 0.4609], ["Be", "4e", 0.2604, 0.1181, 0.3771], ["O", "4e", 0.1266, 0.6153, 0.8584], ["O", "4e", 0.1315, 0.6321, 0.0771], ["O", "4e", 0.2455, 0.2245, 0.977], ["O", "4e", 0.3623, 0.1916, 0.3062]], "relaxed_in": "r²SCAN", "starting_structure": "a measured one from the Crystallography Open Database"}, "values": {"powder_d_pm_per_V": 0.0, "largest_d_with_pump_and_harmonic_polarised_alike_pm_per_V": 0.0}, "ground_state": {"method": "r²SCAN", "program": "dft", "energy_above_hull_meV_per_atom": 0, "magnetic_order": "none"}, "notes_on_the_results": {"notes": ["It is zero, since the crystal has an inversion centre.", "The remaining notes are on the crystal's structure and ground state.", "The crystal's relaxation began in space group P2_1 with 40 atoms in the primitive cell, and ended within 0.03 Å of the higher symmetry of space group P2_1/c."]}}